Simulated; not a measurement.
{"formula": "Fe2Si", "space_group": "Cmcm", "property": "magnetocrystalline anisotropy and orbital moments", "method": {"name": "r²SCAN with spin–orbit coupling, in the projected form, by second variation, summed by tetrahedra", "program": "dft", "known_error": "On 20 ferromagnetic metals in our tests, given their measured structures and orders, it had the measured easy direction for 16 and the anisotropy constant within a factor of two for 10, but another order can reverse its sign. r²SCAN has no unique form for spins that can tilt. On 60 random magnets with small cells, in the DFT code but with smearing, older PAW data and coarser k-meshes, the spin–orbit part in its multicollinear form, which we trust less, differed from the projected form's by a median of 21%, and had the other sign for 6. In the projected form, second variation came within 10% of self-consistent runs for 56 of the 58 of those that had both."}, "notes": ["These values belong to the calculated collinear order, which may well not be the real one, and another order would have others.", "The anisotropy field is 2K/M, the magnetic hardness is √(K/μ₀M²), and the bound on the energy product is for a coercivity as large as that field.", "The anisotropy is for 0 K, and includes the dipolar energy. We haven't tested the orbital moments against measurements.", "An element's sites are numbered as they come in the structure.", "The remaining notes are on the crystal's structure and ground state.", "r²SCAN puts the magnetic metals Cr, Fe and Co too low in energy beside many of their compounds, so one that has been made can seem unstable, most of all where that element is among its competing phases.", "r²SCAN can give a metal moments that are too large, or that the real one lacks, and can choose the wrong order."], "caution": "The crystal's structure or ground state is in some doubt; see the notes after the results.", "values": {"anisotropy_constant_MJ_per_m3": 0.92, "anisotropy_energy_meV_per_magnetic_atom": 0.099, "easy_axis": "c", "hard_axis": "a", "direction_is_clear_of_the_k_point_error": true, "anisotropy_field_T": 1.5, "magnetic_hardness_parameter": 0.69, "bound_on_the_energy_product_kJ_per_m3": 487, "spin_magnetisation_T": 1.56, "orbital_moments_μB": {"spins along c": {"Fe1": 0.061, "Fe2": 0.05, "Si": -0.003}, "spins along b": {"Fe1": 0.048, "Fe2": 0.051, "Si": -0.002}}}, "structure": {"cell": {"a": 3.083, "b": 11.508, "c": 3.854}, "sites": [["Fe", "4c", 0, 0.0703, 0.25], ["Fe", "4c", 0, 0.7398, 0.25], ["Si", "4c", 0, 0.4065, 0.25]], "relaxed_in": "r²SCAN", "starting_structure": "a calculated one from the Alexandria database"}, "ground_state": {"method": "r²SCAN", "program": "dft", "energy_above_hull_meV_per_atom": 70, "magnetic_order": "ferromagnetic"}, "notes_on_the_results": {"notes": ["Spin–orbit coupling is added to the collinear state by second variation. In r²SCAN the spin moments within atomic spheres are Fe1 2.20, Fe2 2.65, Si −0.11 μB.", "The easiest direction is c. Spins along b cost 0.099 meV per magnetic atom more, and along a, the hardest, 0.134. The barrier between the first two is K = 0.92 MJ/m³, to within about 0.04 from the k-points and how they are summed.", "In meV per magnetic atom, the energy along b less that along c is made of +0.081 from spin–orbit coupling in second variation with smearing, +0.007 from removing the smearing and +0.011 from the dipolar fields between the atoms (without a sample's shape). Half the change in each element's spin–orbit energy is Fe +0.079, Si +0.000. That splits what two elements cause together equally between them, and would add up to the first part if second order were exact.", "Orbital moments are means over a site's atoms, projected on orthogonalised (Löwdin) atomic orbitals, in second variation, and positive where parallel to the atom's spin.", "The dipolar part is summed over the spin density of the run without spin–orbit coupling. It leaves out each atom's field on itself, taking an atom to be all the points that lie nearest to it.", "In its projected form, r²SCAN sees the spin density only along the direction that is being tested, so a tilt of the spins away from that direction has no exchange field.", "The finest k-mesh has 4,608 points. The directions' energies are summed on it by tetrahedra, which have no smearing but converge more slowly with the k-mesh. The density, the spin and orbital moments and the elements' shares have a Gaussian smearing of 0.1 eV. The PAW data and the cutoff, of 561 eV, are the defaults of the DFT code.", "The remaining notes are on the crystal's structure and ground state.", "Another structure of this formula, one from the Materials Project in space group P-3m1, lies 42 meV per atom below the crystal."]}, "run_times": {"this_property": ["r²SCAN single point (6 atoms, 576 k-points, spin-polarised): 52 s on 4 vCPUs (Intel Xeon).", "NumPy and SciPy, dipolar sum over the spin density: 6 s on 4 vCPUs (Intel Xeon).", "r²SCAN single point with force-theorem magnetic anisotropy, continued from the converged state (6 atoms, 576 k-points, 4,608-point k-mesh for the non-self-consistent bands, spin-polarised): 5.9 min on 4 vCPUs (Intel Xeon).", "Together these used 27 vCPU-minutes."]}}